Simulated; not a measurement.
{"formula": "Ti4V3Cr5", "space_group": "Amm2", "property": "magnetic ground state among collinear orders", "method": {"name": "r²SCAN", "program": "dft", "known_error": "On metals of V to Ni other than oxides and halides in our tests, it told rightly whether a magnet has a net moment or is an antiferromagnet in 82 of 96, made strong magnets' net moments 14% too large on average, and gave moments to 13 of 22 that have no magnetic order. Its competing phases and elements may have used any of our builds. Put on one zero, their energies agreed within 0.13 meV per atom in nine of ten, but about one magnetic run in fifty ended in another state."}, "notes": ["The moments are spins alone, and a site's is that within a sphere whose radius is about 0.4 of its atom's shortest bond.", "A label such as Cr2 counts that element's sites, in the structure's order.", "r²SCAN puts the magnetic metals Cr, Fe and Co too low in energy beside many of their compounds, so one that has been made can seem unstable, most of all where that element is among its competing phases.", "Plain r²SCAN's moments in the antiferromagnetic metals that we tested were about right where the measured ones are large, but 1 to 2 μB too high where those are about 2 μB or less. Plain r²SCAN also gives moments, small or large, to many metals that have no magnetic order."], "caution": "Some of these results are doubtful; see the notes after them.", "values": {"magnetic_order": "antiferromagnetic", "kind_of_order_is_decided_in_this_method": false, "net_moment_μB_per_formula_unit": 0.0, "site_moments_μB": {"Cr2": [0.98, -0.98], "Cr3": [0.53, -0.53]}, "list_of_orders": [{"order": "the ground state's order (spins opposed in all of the Cr3–Cr3 pairs at 2.36 Å and all of the Cr2–Cr2 pairs at 4.27 Å)", "energy_meV_per_magnetic_atom": -1.2}, {"order": "spins opposed in all of the Cr3–Cr3 pairs at 2.36 Å and none of the Cr2–Cr2 pairs at 4.27 Å (0.4 μB on Cr)", "energy_meV_per_magnetic_atom": -0.1}, {"order": "no moments", "energy_meV_per_magnetic_atom": 0}]}, "structure": {"cell": {"a": 7.986, "b": 4.87, "c": 8.55}, "sites": [["Ti", "4c", 0.1916, 0, 0], ["Ti", "4c", 0.316, 0, 0.3321], ["V", "2a", 0, 0, 0.4927], ["V", "4c", 0.2534, 0, 0.6676], ["Cr", "2b", 0.5, 0, 0.8385], ["Cr", "4d", 0, 0.2444, 0.2502], ["Cr", "4e", 0.5, 0.2428, 0.0804]], "relaxed_in": "r²SCAN", "starting_structure": "a guess, made by putting other elements into another crystal's structure, and relaxing or resizing it with learned potentials"}, "ground_state": {"method": "r²SCAN", "program": "dft", "energy_above_hull_meV_per_atom": 87}, "notes_on_the_results": {"notes": ["By their coarse meshes of k-points, the list's energies can be several meV off.", "The magnetic order is undecided, since the lowest states are too close to rank with confidence. The values are for one of them. Spins are opposed in all of the Cr3–Cr3 pairs at 2.36 Å and in all of the Cr2–Cr2 pairs at 2.38 Å. DFT often gives a metal weak moments that the real one lacks, so this one's may not be real.", "This is the lowest state found from 18 collinear starts. The list's distances and energies, per magnetic atom, are from rougher runs with fewer k-points, on the structure relaxed from parallel spins. With the two compared states relaxed and with the full k-points, this state lies 2.2 meV per magnetic atom below the state without moments. The atoms that count as magnetic here are 4/5 of the Cr."]}}